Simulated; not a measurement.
{"formula": "Ta3Sb(PO4)6", "space_group": "R3", "property": "elastic stiffness", "method": {"name": "r²SCAN, from the stresses under strains of about 1% with the atoms relaxed, at 0 K", "program": "dft", "known_error": "In our tests of r²SCAN on semiconductors and insulators without moments, the bulk modulus was typically 6% from the measured one (167 crystals), and the shear modulus 4%, mostly too high (57)."}, "notes": ["The constants are the independent ones, in Voigt's notation, with x along a and y in the plane of a and b.", "The first three moduli are a polycrystal's, as Hill's means of Reuss's and Voigt's bounds, and they give the sound speeds and the Debye temperature. The hydrostatic bulk modulus is a single crystal's, in the limit of zero pressure. The minimum conductivity is Cahill's estimate of what vibrations alone would carry in the same solid fully disordered, at high temperature, and isn't the crystal's.", "An elastically stable crystal can still have unstable vibrations.", "The values leave out spin–orbit coupling.", "The remaining notes are on the crystal's structure and ground state.", "The gap in r²SCAN is typically 20 to 30% too narrow, by our tests."], "structure": {"cell": {"a": 8.726, "c": 22.379}, "sites": [["Ta", "3a", 0, 0, 0], ["Ta", "3a", 0, 0, 0.2175], ["Ta", "3a", 0, 0, 0.4986], ["Sb", "3a", 0, 0, 0.7191], ["P", "9b", 0.0006, 0.7153, 0.6074], ["P", "9b", 0.0235, 0.2802, 0.1077], ["O", "9b", 0.0204, 0.8249, 0.5507], ["O", "9b", 0.0458, 0.1951, 0.1646], ["O", "9b", 0.0753, 0.2074, 0.0529], ["O", "9b", 0.075, 0.494, 0.4365], ["O", "9b", 0.1501, 0.6848, 0.9294], ["O", "9b", 0.164, 0.4785, 0.1138], ["O", "9b", 0.1738, 0.7316, 0.3259], ["O", "9b", 0.1825, 0.729, 0.619]], "relaxed_in": "r²SCAN", "starting_structure": "a calculated one from the Materials Project"}, "values": {"bulk_modulus_GPa": 55.7, "shear_modulus_GPa": 31.4, "young_modulus_GPa": 79.3, "poisson_ratio": 0.26, "elastically_stable": true, "elastic_constants_GPa": {"C11": 101, "C12": 38.1, "C13": 40.1, "C33": 70.6, "C44": 47.2, "C14": -16.6, "C15": 2.8}, "density_g_per_cm3": 4.17, "hydrostatic_bulk_modulus_GPa": 55.0, "bulk_modulus_bounds_GPa": [55.0, 56.5], "shear_modulus_bounds_GPa": [27.4, 35.4], "universal_anisotropy_index": 1.5, "bulk_over_shear_modulus": 1.78, "young_moduli_along_x_y_z_GPa": [65.6, 65.6, 47.4], "linear_compressibilities_along_x_y_z_per_TPa": [4.63, 4.63, 8.9], "longitudinal_sound_speed_km_per_s": 4.84, "transverse_sound_speed_km_per_s": 2.74, "mean_sound_speed_km_per_s": 3.05, "debye_temperature_K": 373, "minimum_lattice_thermal_conductivity_W_per_m_K": 0.97}, "ground_state": {"method": "r²SCAN", "program": "dft", "energy_above_hull_meV_per_atom": 0, "magnetic_order": "none"}, "run_times": {"this_property": ["r²SCAN relaxation in a fixed cell for the elastic constants, 5 runs (34 atoms, 50 k-points): from 24 s (4 steps) to 1.9 min (8 steps) on 16 vCPUs (AMD EPYC), summing to 6.5 min."]}}